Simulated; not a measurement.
{"series": "Ions by the loss of X from NiBrX, in the gas", "what_changes": "the ligand X", "about": "These values are gathered from the members' own records, and the series may have further members that aren't given here. A pair of members is compared in the methods that have both. The methods disagree on it if two put it in opposite orders, each by more than any stated margin, and it's otherwise too close to tell if one is within that margin. Signs are counted likewise. A percentage is null where the mean size is within the margin. Agreement between methods doesn't show that they're right.", "quantities": [{"quantity": "the threshold at 0 K of dissociative attachment, with the electron on what is lost, in eV", "methods_and_checks": ["A threshold is the least energy that an electron has to bring for the parts at rest, with no barrier or resonance calculated, and a negative one means that the step gives out energy. Single points in PySCF, in a triple-zeta basis with diffuse functions (quadruple zeta for CCSD(T)), on ωB97X-D3(BJ) structures, with a shared spin–orbit shift and, unless the value is vertical, zero-point energy. A member may never have been made. Each ion has the lowest form that any start reached. Other isomers weren't searched for, and may lie lower. Thresholds of attachment aren't checked against measurements."], "members": [{"member": "e⁻ + NiHBr → NiBr + H⁻ (X = H)", "ωB97M-V": 1.5, "PBE0-D3(BJ)": 1.73, "r²SCAN-D4": 1.97, "B2GP-PLYP-D3(BJ)": 1.27, "CCSD(T)": 1.59}, {"member": "e⁻ + NiClBr → NiBr + Cl⁻ (X = Cl)", "ωB97M-V": 0.06, "PBE0-D3(BJ)": 0.29, "r²SCAN-D4": 0.66, "B2GP-PLYP-D3(BJ)": -0.33, "CCSD(T)": 0.24}, {"member": "e⁻ + NiBr2 → NiBr + Br⁻ (X = Br)", "ωB97M-V": -0.22, "PBE0-D3(BJ)": 0.02, "r²SCAN-D4": 0.39, "B2GP-PLYP-D3(BJ)": -0.6, "CCSD(T)": -0.07}, {"member": "e⁻ + NiBr(NH2) → NiBr + NH2⁻ (X = NH2, amido)", "ωB97M-V": 2.27, "PBE0-D3(BJ)": 2.53, "r²SCAN-D4": 2.83, "B2GP-PLYP-D3(BJ)": 1.85, "CCSD(T)": 2.4}], "agreement": {"margin": 0.05, "all methods": {"on_each_member's_sign": {"agree": 2, "disagree": 2}, "on_each_pair's_order": {"agree": 6, "disagree": 0}}, "PBE0-D3(BJ) against ωB97M-V": {"on_each_member's_sign": {"agree": 3, "disagree": 0, "too_close_to_tell": 1}, "on_each_pair's_order": {"agree": 6, "disagree": 0}, "mean_difference": 0.24, "mean_absolute_difference_as_percent_of_the_mean_size": 23.7, "mean_absolute_difference_in_changes_between_members_as_percent_of_their_mean_size": 1.1}, "r²SCAN-D4 against ωB97M-V": {"on_each_member's_sign": {"agree": 3, "disagree": 1}, "on_each_pair's_order": {"agree": 6, "disagree": 0}, "mean_difference": 0.56, "mean_absolute_difference_as_percent_of_the_mean_size": 55.3, "mean_absolute_difference_in_changes_between_members_as_percent_of_their_mean_size": 5.2}, "B2GP-PLYP-D3(BJ) against ωB97M-V": {"on_each_member's_sign": {"agree": 3, "disagree": 1}, "on_each_pair's_order": {"agree": 6, "disagree": 0}, "mean_difference": -0.355, "mean_absolute_difference_as_percent_of_the_mean_size": 35.1, "mean_absolute_difference_in_changes_between_members_as_percent_of_their_mean_size": 6.5}, "CCSD(T) against ωB97M-V": {"on_each_member's_sign": {"agree": 4, "disagree": 0}, "on_each_pair's_order": {"agree": 6, "disagree": 0}, "mean_difference": 0.137, "mean_absolute_difference_as_percent_of_the_mean_size": 13.6, "mean_absolute_difference_in_changes_between_members_as_percent_of_their_mean_size": 3.3}}}, {"quantity": "the threshold at 0 K of dissociative ionisation, in eV", "methods_and_checks": ["A threshold is the least energy that an electron has to bring for the parts at rest, with no barrier or resonance calculated, and a negative one means that the step gives out energy. Single points in PySCF, in a triple-zeta basis with diffuse functions (quadruple zeta for CCSD(T)), on ωB97X-D3(BJ) structures, with a shared spin–orbit shift and, unless the value is vertical, zero-point energy. A member may never have been made. Each ion has the lowest form that any start reached. Other isomers weren't searched for, and may lie lower. The check that follows covers only the members that are marked as within it. On 16 measured thresholds of dissociative ionisation (of halomethanes, three hydrides and three carbonyls), ωB97M-V is off by a mean of 0.25 eV (2.1%), which passes the limit of 3% that was set beforehand, as do its trends."], "members": [{"member": "e⁻ + NiHBr → NiBr⁺ + H + 2 e⁻ (X = H)", "note": "The methods disagree on the spin of NiBr⁺: the singlet is lower in B2GP-PLYP-D3(BJ), by up to 0.05 eV. The relaxed NiBr⁺ is taken as the triplet in every method.", "ωB97M-V": 11.27, "PBE0-D3(BJ)": 11.15, "r²SCAN-D4": 11.2, "B2GP-PLYP-D3(BJ)": 11.34, "CCSD(T)": 11.37}, {"member": "e⁻ + NiClBr → NiBr⁺ + Cl + 2 e⁻ (X = Cl)", "note": "The methods disagree on the spin of NiBr⁺: the singlet is lower in B2GP-PLYP-D3(BJ), by up to 0.05 eV. The relaxed NiBr⁺ is taken as the triplet in every method.", "ωB97M-V": 12.66, "PBE0-D3(BJ)": 12.64, "r²SCAN-D4": 12.78, "B2GP-PLYP-D3(BJ)": 12.73, "CCSD(T)": 12.83}, {"member": "e⁻ + NiBr2 → NiBr⁺ + Br + 2 e⁻ (X = Br)", "note": "The methods disagree on the spin of NiBr⁺: the singlet is lower in B2GP-PLYP-D3(BJ), by up to 0.05 eV. The relaxed NiBr⁺ is taken as the triplet in every method.", "ωB97M-V": 12.02, "PBE0-D3(BJ)": 12.11, "r²SCAN-D4": 12.26, "B2GP-PLYP-D3(BJ)": 12.19, "CCSD(T)": 12.26}, {"member": "e⁻ + NiBr(NH2) → NiBr⁺ + NH2 + 2 e⁻ (X = NH2, amido)", "note": "The methods disagree on the spin of NiBr⁺: the singlet is lower in B2GP-PLYP-D3(BJ), by up to 0.05 eV. The relaxed NiBr⁺ is taken as the triplet in every method.", "ωB97M-V": 11.96, "PBE0-D3(BJ)": 11.9, "r²SCAN-D4": 11.91, "B2GP-PLYP-D3(BJ)": 12.05, "CCSD(T)": 12.19}], "agreement": {"margin": 0.05, "all methods": {"on_each_member's_sign": {"agree": 4, "disagree": 0}, "on_each_pair's_order": {"agree": 6, "disagree": 0}}, "PBE0-D3(BJ) against ωB97M-V": {"on_each_member's_sign": {"agree": 4, "disagree": 0}, "on_each_pair's_order": {"agree": 6, "disagree": 0}, "mean_difference": -0.0275, "mean_absolute_difference_as_percent_of_the_mean_size": 0.6, "mean_absolute_difference_in_changes_between_members_as_percent_of_their_mean_size": 15.8}, "r²SCAN-D4 against ωB97M-V": {"on_each_member's_sign": {"agree": 4, "disagree": 0}, "on_each_pair's_order": {"agree": 6, "disagree": 0}, "mean_difference": 0.06, "mean_absolute_difference_as_percent_of_the_mean_size": 1.0, "mean_absolute_difference_in_changes_between_members_as_percent_of_their_mean_size": 26.0}, "B2GP-PLYP-D3(BJ) against ωB97M-V": {"on_each_member's_sign": {"agree": 4, "disagree": 0}, "on_each_pair's_order": {"agree": 6, "disagree": 0}, "mean_difference": 0.1, "mean_absolute_difference_as_percent_of_the_mean_size": 0.8, "mean_absolute_difference_in_changes_between_members_as_percent_of_their_mean_size": 7.6}, "CCSD(T) against ωB97M-V": {"on_each_member's_sign": {"agree": 4, "disagree": 0}, "on_each_pair's_order": {"agree": 6, "disagree": 0}, "mean_difference": 0.185, "mean_absolute_difference_as_percent_of_the_mean_size": 1.5, "mean_absolute_difference_in_changes_between_members_as_percent_of_their_mean_size": 11.3}}}, {"quantity": "the threshold at 0 K of dissociative attachment, with the electron on what remains, in eV", "methods_and_checks": ["A threshold is the least energy that an electron has to bring for the parts at rest, with no barrier or resonance calculated, and a negative one means that the step gives out energy. Single points in PySCF, in a triple-zeta basis with diffuse functions (quadruple zeta for CCSD(T)), on ωB97X-D3(BJ) structures, with a shared spin–orbit shift and, unless the value is vertical, zero-point energy. A member may never have been made. Each ion has the lowest form that any start reached. Other isomers weren't searched for, and may lie lower. Thresholds of attachment aren't checked against measurements."], "members": [{"member": "e⁻ + NiHBr → NiBr⁻ + H (X = H)", "note": "The methods disagree on the spin of NiBr⁻: the singlet is lower in B2GP-PLYP-D3(BJ), by up to 0.55 eV. The relaxed NiBr⁻ is taken as the triplet in every method. In B2GP-PLYP-D3(BJ), NiBr⁻ slid away from the electronic state that it started in.", "ωB97M-V": 0.91, "PBE0-D3(BJ)": 0.87, "r²SCAN-D4": 0.99, "B2GP-PLYP-D3(BJ)": 1.16, "CCSD(T)": 0.97}, {"member": "e⁻ + NiClBr → NiBr⁻ + Cl (X = Cl)", "note": "The methods disagree on the spin of NiBr⁻: the singlet is lower in B2GP-PLYP-D3(BJ), by up to 0.55 eV. The relaxed NiBr⁻ is taken as the triplet in every method. In B2GP-PLYP-D3(BJ), NiBr⁻ slid away from the electronic state that it started in.", "ωB97M-V": 2.3, "PBE0-D3(BJ)": 2.37, "r²SCAN-D4": 2.57, "B2GP-PLYP-D3(BJ)": 2.55, "CCSD(T)": 2.42}, {"member": "e⁻ + NiBr2 → NiBr⁻ + Br (X = Br)", "note": "The methods disagree on the spin of NiBr⁻: the singlet is lower in B2GP-PLYP-D3(BJ), by up to 0.55 eV. The relaxed NiBr⁻ is taken as the triplet in every method. In B2GP-PLYP-D3(BJ), NiBr⁻ slid away from the electronic state that it started in.", "ωB97M-V": 1.66, "PBE0-D3(BJ)": 1.84, "r²SCAN-D4": 2.06, "B2GP-PLYP-D3(BJ)": 2.01, "CCSD(T)": 1.85}, {"member": "e⁻ + NiBr(NH2) → NiBr⁻ + NH2 (X = NH2, amido)", "note": "The methods disagree on the spin of NiBr⁻: the singlet is lower in B2GP-PLYP-D3(BJ), by up to 0.55 eV. The relaxed NiBr⁻ is taken as the triplet in every method. In B2GP-PLYP-D3(BJ), NiBr⁻ slid away from the electronic state that it started in.", "ωB97M-V": 1.59, "PBE0-D3(BJ)": 1.63, "r²SCAN-D4": 1.7, "B2GP-PLYP-D3(BJ)": 1.87, "CCSD(T)": 1.78}], "agreement": {"margin": 0.05, "all methods": {"on_each_member's_sign": {"agree": 4, "disagree": 0}, "on_each_pair's_order": {"agree": 6, "disagree": 0}}, "PBE0-D3(BJ) against ωB97M-V": {"on_each_member's_sign": {"agree": 4, "disagree": 0}, "on_each_pair's_order": {"agree": 6, "disagree": 0}, "mean_difference": 0.0625, "mean_absolute_difference_as_percent_of_the_mean_size": 5.1, "mean_absolute_difference_in_changes_between_members_as_percent_of_their_mean_size": 16.3}, "r²SCAN-D4 against ωB97M-V": {"on_each_member's_sign": {"agree": 4, "disagree": 0}, "on_each_pair's_order": {"agree": 6, "disagree": 0}, "mean_difference": 0.215, "mean_absolute_difference_as_percent_of_the_mean_size": 13.3, "mean_absolute_difference_in_changes_between_members_as_percent_of_their_mean_size": 26.4}, "B2GP-PLYP-D3(BJ) against ωB97M-V": {"on_each_member's_sign": {"agree": 4, "disagree": 0}, "on_each_pair's_order": {"agree": 6, "disagree": 0}, "mean_difference": 0.282, "mean_absolute_difference_as_percent_of_the_mean_size": 17.5, "mean_absolute_difference_in_changes_between_members_as_percent_of_their_mean_size": 7.8}, "CCSD(T) against ωB97M-V": {"on_each_member's_sign": {"agree": 4, "disagree": 0}, "on_each_pair's_order": {"agree": 6, "disagree": 0}, "mean_difference": 0.14, "mean_absolute_difference_as_percent_of_the_mean_size": 8.7, "mean_absolute_difference_in_changes_between_members_as_percent_of_their_mean_size": 10.8}}}]}